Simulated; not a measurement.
{"formula": "GeS2", "space_group": "I-42d", "property": "electronic permittivity and Born charges", "method": {"name": "HSE06 perturbation theory, with the ions held, on the structure from r²SCAN", "program": "dft", "known_error": "In our tests of HSE06 on 19 crystals without moments, the electronic permittivity was typically 2% from the measured one, and at worst 35% too low."}, "notes": ["The indices and the reflectance, at normal incidence, hold well below the gap and above the vibrations, and the polarisability is by Clausius and Mossotti's relation. A single permittivity is a mean over directions, and the single index and the reflectance follow from the mean electronic permittivity. The principal indices are listed lowest first, and the birefringence is their spread.", "Tensors have x along a and y in the plane of a and b, and a Born tensor is that of the atom at its site's listed position, with a row for each direction of the field.", "The structure's stability wasn't tested in HSE06.", "The remaining notes are on the crystal's structure and ground state.", "The measured crystal that matches it was made under high pressure, and may be only metastable at normal pressure.", "A real form can lie above another if it is made at high pressure or temperature. DFT can also misrank two forms, as r²SCAN puts rutile above anatase, and hcp Co above bcc.", "The gap in r²SCAN is typically 20 to 30% too narrow, by our tests."], "caution": "The crystal's structure or ground state is in some doubt; see the notes after the results.", "values": {"electronic_permittivity": 5.07, "refractive_index": 2.25, "principal_refractive_indices": [2.24, 2.24, 2.277], "birefringence": 0.037, "reflectance_below_the_gap": 0.148, "electronic_polarisability_Å3_per_formula_unit": 9.99, "electronic_permittivity_tensor": [[5.02, 0, 0], [0, 5.02, 0], [0, 0, 5.19]], "born_charges_e": [{"site": "Ge", "mean": 3.01, "tensor": [[2.96, -1.1, 0], [1.1, 2.96, 0], [0, 0, 3.12]]}, {"site": "S", "mean": -1.51, "tensor": [[-1.03, 0, 0], [0, -1.93, -0.76], [0, -0.75, -1.56]]}]}, "measured": ["Measured on GeS2 (amorphous): refractive index 2.2 (at 589 nm).", "Measured on GeS2 (amorphous): refractive index 2.1635 (at 532 nm)."], "structure": {"cell": {"a": 5.676, "c": 9.021}, "sites": [["Ge", "4a", 0, 0, 0], ["S", "8d", 0.2282, 0.25, 0.125]], "relaxed_in": "r²SCAN", "starting_structure": "a measured one from the Crystallography Open Database"}, "ground_state": {"method": "r²SCAN", "program": "dft", "energy_above_hull_meV_per_atom": 7, "magnetic_order": "none"}, "notes_on_the_results": {"notes": ["The field's k-mesh was a little too coarse. So the response is corrected by two thirds of the change that r²SCAN shows from that mesh to a converged one, since HSE06's electronic permittivity changed by about that share in our tests. Uncorrected, its mean is 5.03.", "The remaining notes are on the crystal's structure and ground state.", "Its volume ends 6% larger than in the measured structure from which it began, which is beyond the usual error.", "The crystal lies 7 meV per atom above another structure of this formula, a measured one (COD 2106673) in space group P2_1/c, whose strongest bonds, judged by their lengths, form layers."]}, "run_times": {"this_property": ["HSE06 single point (6 atoms, 16 k-points): 7 s on 16 vCPUs (AMD EPYC).", "HSE06 DFPT permittivity and Born charges with their ground state, 2 runs (6 atoms): 2.4 min (16 k-points) and 8.7 min (75 k-points) on 16 vCPUs (AMD EPYC).", "r²SCAN DFPT permittivity and Born charges with their ground state, 2 runs (6 atoms, 75 k-points): 53 s and 2.5 min (144-point k-mesh for the field's response in a reduced basis) on 4 vCPUs (AMD EPYC).", "Together these used 3.2 vCPU-hours."]}}